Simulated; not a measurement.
{"formula": "Ho2CdS4", "space_group": "Fd-3m", "property": "dielectric response", "method": {"name": "r²SCAN perturbation theory for the field, and r²SCAN+rVV10 finite displacements for the vibrations, at 0 K", "program": "our DFT code", "known_error": "In our tests against measurements, in r²SCAN, electronic permittivities of main-group and closed-shell compounds were typically 4% too high (65 crystals), and static ones under 20 were 4% off (85, mostly measured at room temperature), but no tested crystal had 4f in the core without being an oxide."}, "notes": ["The indices and the reflectance, at normal incidence, hold well below the gap and above the vibrations, and the polarisability is by Clausius and Mossotti's relation.", "Tensors have x along a and y in the plane of a and b, and a Born tensor is that of the atom at its site's listed position, with a row for each direction of the field.", "The listed frequencies are harmonic, at Γ and transverse, with each degenerate set given once. Stability away from Γ wasn't calculated.", "The remaining notes are on the crystal's structure and ground state.", "Ho is calculated as trivalent, with its 4f electrons held in the core, so their moment and levels are left out. Its PAW file is pslibrary's, regenerated with an added f projector that was set by agreement with VASP.", "The gap in r²SCAN+rVV10 is typically 20 to 30% too narrow, by our tests."], "structure": {"origin_choice": 2, "cell": {"a": 11.147}, "sites": [["Ho", "16c", 0, 0, 0], ["Cd", "8b", 0.375, 0.375, 0.375], ["S", "32e", 0.243, 0.243, 0.243]], "relaxed_in": "r²SCAN+rVV10", "starting_structure": "a calculated one from the Materials Project"}, "values": {"static_permittivity": 13.1, "electronic_permittivity": 5.61, "ionic_permittivity": 7.44, "refractive_index": 2.37, "principal_refractive_indices": [2.369, 2.369, 2.369], "birefringence": 0.0, "reflectance_below_the_gap": 0.165, "electronic_polarisability_Å3_per_formula_unit": 25.0, "static_permittivity_tensor": [[13.1, 0, 0], [0, 13.1, 0], [0, 0, 13.1]], "electronic_permittivity_tensor": [[5.61, 0, 0], [0, 5.61, 0], [0, 0, 5.61]], "born_charges_e": [{"site": "Ho", "mean": 3.73, "tensor": [[3.73, 0.41, 0.41], [0.41, 3.73, 0.41], [0.41, 0.41, 3.73]]}, {"site": "Cd", "mean": 2.58}, {"site": "S", "mean": -2.51, "tensor": [[-2.51, -0.2, -0.2], [-0.2, -2.51, -0.2], [-0.2, -0.2, -2.51]]}], "infrared_active_frequencies_cm-1": [73, 153, 189, 279], "permittivity_that_each_adds": [0.41, 0.62, 5.34, 1.08], "other_optical_frequencies_cm-1": [46, 86, 94, 171, 206, 209, 214, 240, 253, 299, 328, 347], "highest_polar_longitudinal_frequency_cm-1": 329}, "ground_state": {"method": "r²SCAN+rVV10", "program": "our DFT code", "energy_above_hull_meV_per_atom": 4, "magnetic_order_without_4f_moments": "none"}, "notes_on_the_results": {"notes": ["Of the 7.44 that the ions add to the mean permittivity, 5.34 comes from the vibration at 189 cm⁻¹ (kinetic energy 75% S and 25% Ho), 1.08 from that at 279 cm⁻¹ (88% S) and 0.62 from that at 153 cm⁻¹ (66% Ho and 31% Cd). The lowest vibration that adds 0.1 or more is at 73 cm⁻¹ (46% Cd, 42% Ho and 12% S), and adds 0.41. The polar vibrations' mean frequency, weighted by what each adds and taken over inverse squares, is 167 cm⁻¹.", "The lowest optical vibration's kinetic energy is 85% Ho and 15% S, and the highest one's 100% S.", "The structure's symmetry forbids piezoelectricity."]}, "run_times": {"this_property": ["Our DFT code, r²SCAN+rVV10 finite-difference Γ-point phonons with their ground state (14 atoms, 4×4×4 k-mesh): 1.7 min on 16 vCPUs (Intel Xeon).", "Our DFT code, r²SCAN DFPT permittivity and Born charges with their ground state (14 atoms, 4×4×4 k-mesh, 6×6×6 k-mesh for the field's response in a reduced basis): 2.2 min on 16 vCPUs (AMD EPYC).", "Together these used 62 vCPU-minutes."]}}